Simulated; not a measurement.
{"formula": "C10H12Br7Mo3S8", "space_group": "P-1", "property": "electric field gradients and quadrupole couplings", "method": {"name": "r²SCAN+rVV10", "program": "dft", "known_error": "In our tests on 74 crystals, 83 quadrupole couplings of various elements lay typically 10% from the measured ones, and within 25% four times in five, though small ones can be far off."}, "notes": ["The gradients are for atoms at rest. Vzz is the tensor's principal value of largest size. A coupling is the size of eQVzz/h, for the isotope's tabulated quadrupole moment Q (Stone, IAEA, INDC(NDS)-0833, 2021). A site's number counts its element's sites in the structure's order.", "Our tests had no ²H. Where water or a CH₃, NH₃ or NH₄ group turns, a measured coupling is an average, and can be far smaller."], "caution": "Some of these results are doubtful; see the notes after them.", "structure": {"cell": {"a": 9.615, "b": 12.324, "c": 12.798, "alpha": 65.63, "beta": 82.29, "gamma": 79.74}, "sites": [["Mo", "2i", 0.0215, 0.4749, 0.1503], ["Mo", "2i", 0.0836, 0.6394, 0.9476], ["Mo", "2i", 0.1764, 0.411, 0.9953], ["C", "2i", 0.0741, 0.1686, 0.6739], ["C", "2i", 0.163, 0.909, 0.5522], ["C", "2i", 0.2859, 0.9755, 0.0562], ["C", "2i", 0.2853, 0.8337, 0.3824], ["C", "2i", 0.3167, 0.2681, 0.5872], ["C", "2i", 0.3342, 0.612, 0.4141], ["C", "2i", 0.3467, 0.4879, 0.4626], ["C", "2i", 0.3513, 0.8331, 0.2805], ["C", "2i", 0.3812, 0.2686, 0.4852], ["C", "2i", 0.4676, 0.1976, 0.3056], ["H", "2i", 0.0305, 0.0881, 0.735], ["H", "2i", 0.0223, 0.2478, 0.6887], ["H", "2i", 0.0621, 0.1817, 0.5858], ["H", "2i", 0.0769, 0.8556, 0.5698], ["H", "2i", 0.1239, 0.9886, 0.5701], ["H", "2i", 0.1736, 0.9859, 0.0831], ["H", "2i", 0.2492, 0.8578, 0.6074], ["H", "2i", 0.3153, 0.8979, 0.0337], ["H", "2i", 0.3111, 0.0561, 0.9823], ["H", "2i", 0.3822, 0.2619, 0.2573], ["H", "2i", 0.4341, 0.7631, 0.7158], ["H", "2i", 0.5154, 0.8804, 0.7166], ["S", "2i", 0.2252, 0.9653, 0.4023], ["S", "2i", 0.2594, 0.6966, 0.4914], ["S", "2i", 0.2616, 0.1408, 0.6993], ["S", "2i", 0.2851, 0.4051, 0.6004], ["S", "2i", 0.3932, 0.9646, 0.1674], ["S", "2i", 0.3993, 0.6918, 0.2763], ["S", "2i", 0.4185, 0.14, 0.4582], ["S", "2i", 0.4237, 0.4054, 0.3832], ["Br", "2i", 0.0514, 0.4364, 0.3624], ["Br", "2i", 0.071, 0.2973, 0.8963], ["Br", "2i", 0.1128, 0.2475, 0.1975], ["Br", "2i", 0.1934, 0.8385, 0.8695], ["Br", "2i", 0.241, 0.5744, 0.7939], ["Br", "2i", 0.2814, 0.5273, 0.0916], ["Br", "2i", 0.421, 0.2829, 0.9916]], "relaxed_in": "r²SCAN+rVV10", "starting_structure": "a measured one from the Crystallography Open Database"}, "values": {"sites": {"Mo1": {"Vzz_1e21_V_per_m2": -11.4, "asymmetry": 0.04, "isotope": "95Mo", "quadrupole_coupling_size_MHz": 6.08, "highest_NQR_line_MHz": 1.82}, "Mo2": {"Vzz_1e21_V_per_m2": -11.4, "asymmetry": 0.07, "isotope": "95Mo", "quadrupole_coupling_size_MHz": 6.09, "highest_NQR_line_MHz": 1.82}, "Mo3": {"Vzz_1e21_V_per_m2": -11.7, "asymmetry": 0.03, "isotope": "95Mo", "quadrupole_coupling_size_MHz": 6.22, "highest_NQR_line_MHz": 1.87}, "C1": {"Vzz_1e21_V_per_m2": 2.93, "asymmetry": 0.04}, "C2": {"Vzz_1e21_V_per_m2": 2.8, "asymmetry": 0.07}, "C3": {"Vzz_1e21_V_per_m2": 3.27, "asymmetry": 0.09}, "C4": {"Vzz_1e21_V_per_m2": -1.56, "asymmetry": 0.47}, "C5": {"Vzz_1e21_V_per_m2": 1.8, "asymmetry": 0.25}, "C6": {"Vzz_1e21_V_per_m2": 1.7, "asymmetry": 0.24}, "C7": {"Vzz_1e21_V_per_m2": 1.65, "asymmetry": 0.28}, "C8": {"Vzz_1e21_V_per_m2": 1.66, "asymmetry": 0.48}, "C9": {"Vzz_1e21_V_per_m2": -1.7, "asymmetry": 0.48}, "C10": {"Vzz_1e21_V_per_m2": 3.12, "asymmetry": 0.05}, "H1": {"Vzz_1e21_V_per_m2": 2.76, "asymmetry": 0.03, "isotope": "2H", "quadrupole_coupling_size_MHz": 0.19, "highest_NQR_line_MHz": 0.144}, "H2": {"Vzz_1e21_V_per_m2": 2.75, "asymmetry": 0.04, "isotope": "2H", "quadrupole_coupling_size_MHz": 0.19, "highest_NQR_line_MHz": 0.145}, "H3": {"Vzz_1e21_V_per_m2": 2.8, "asymmetry": 0.04, "isotope": "2H", "quadrupole_coupling_size_MHz": 0.193, "highest_NQR_line_MHz": 0.147}, "H4": {"Vzz_1e21_V_per_m2": 2.74, "asymmetry": 0.03, "isotope": "2H", "quadrupole_coupling_size_MHz": 0.189, "highest_NQR_line_MHz": 0.143}, "H5": {"Vzz_1e21_V_per_m2": 2.82, "asymmetry": 0.04, "isotope": "2H", "quadrupole_coupling_size_MHz": 0.195, "highest_NQR_line_MHz": 0.148}, "H6": {"Vzz_1e21_V_per_m2": 2.81, "asymmetry": 0.04, "isotope": "2H", "quadrupole_coupling_size_MHz": 0.194, "highest_NQR_line_MHz": 0.147}, "H7": {"Vzz_1e21_V_per_m2": 2.81, "asymmetry": 0.02, "isotope": "2H", "quadrupole_coupling_size_MHz": 0.194, "highest_NQR_line_MHz": 0.146}, "H8": {"Vzz_1e21_V_per_m2": 2.74, "asymmetry": 0.03, "isotope": "2H", "quadrupole_coupling_size_MHz": 0.19, "highest_NQR_line_MHz": 0.144}, "H9": {"Vzz_1e21_V_per_m2": 2.74, "asymmetry": 0.05, "isotope": "2H", "quadrupole_coupling_size_MHz": 0.19, "highest_NQR_line_MHz": 0.144}, "H10": {"Vzz_1e21_V_per_m2": 2.79, "asymmetry": 0.02, "isotope": "2H", "quadrupole_coupling_size_MHz": 0.193, "highest_NQR_line_MHz": 0.146}, "H11": {"Vzz_1e21_V_per_m2": 2.79, "asymmetry": 0.03, "isotope": "2H", "quadrupole_coupling_size_MHz": 0.193, "highest_NQR_line_MHz": 0.146}, "H12": {"Vzz_1e21_V_per_m2": 2.77, "asymmetry": 0.05, "isotope": "2H", "quadrupole_coupling_size_MHz": 0.191, "highest_NQR_line_MHz": 0.146}, "S1": {"Vzz_1e21_V_per_m2": -23.5, "asymmetry": 0.79, "isotope": "33S", "quadrupole_coupling_size_MHz": 39.4, "highest_NQR_line_MHz": 21.7}, "S2": {"Vzz_1e21_V_per_m2": 18.1, "asymmetry": 0.74, "isotope": "33S", "quadrupole_coupling_size_MHz": 30.3, "highest_NQR_line_MHz": 16.5}, "S3": {"Vzz_1e21_V_per_m2": -27.3, "asymmetry": 0.66, "isotope": "33S", "quadrupole_coupling_size_MHz": 45.8, "highest_NQR_line_MHz": 24.5}, "S4": {"Vzz_1e21_V_per_m2": 18.0, "asymmetry": 0.71, "isotope": "33S", "quadrupole_coupling_size_MHz": 30.2, "highest_NQR_line_MHz": 16.3}, "S5": {"Vzz_1e21_V_per_m2": -26.6, "asymmetry": 0.7, "isotope": "33S", "quadrupole_coupling_size_MHz": 44.7, "highest_NQR_line_MHz": 24.1}, "S6": {"Vzz_1e21_V_per_m2": 17.6, "asymmetry": 0.68, "isotope": "33S", "quadrupole_coupling_size_MHz": 29.6, "highest_NQR_line_MHz": 15.9}, "S7": {"Vzz_1e21_V_per_m2": -22.4, "asymmetry": 0.85, "isotope": "33S", "quadrupole_coupling_size_MHz": 37.5, "highest_NQR_line_MHz": 20.9}, "S8": {"Vzz_1e21_V_per_m2": 18.9, "asymmetry": 0.88, "isotope": "33S", "quadrupole_coupling_size_MHz": 31.7, "highest_NQR_line_MHz": 17.8}, "Br1": {"Vzz_1e21_V_per_m2": 23.4, "asymmetry": 0.03, "Vzz_axis": "towards a neighbouring Mo", "isotope": "79Br", "quadrupole_coupling_size_MHz": 175, "highest_NQR_line_MHz": 87.5}, "Br2": {"Vzz_1e21_V_per_m2": 20.5, "asymmetry": 0.05, "Vzz_axis": "at 35° to its shortest bond (to Mo)", "isotope": "79Br", "quadrupole_coupling_size_MHz": 153, "highest_NQR_line_MHz": 76.4}, "Br3": {"Vzz_1e21_V_per_m2": 20.2, "asymmetry": 0.02, "Vzz_axis": "at 35° to its shortest bond (to Mo)", "isotope": "79Br", "quadrupole_coupling_size_MHz": 151, "highest_NQR_line_MHz": 75.3}, "Br4": {"Vzz_1e21_V_per_m2": 25.0, "asymmetry": 0.05, "Vzz_axis": "towards a neighbouring Mo", "isotope": "79Br", "quadrupole_coupling_size_MHz": 187, "highest_NQR_line_MHz": 93.5}, "Br5": {"Vzz_1e21_V_per_m2": 19.6, "asymmetry": 0.06, "Vzz_axis": "at 36° to its shortest bond (to Mo)", "isotope": "79Br", "quadrupole_coupling_size_MHz": 146, "highest_NQR_line_MHz": 73.2}, "Br6": {"Vzz_1e21_V_per_m2": 20.1, "asymmetry": 0.05, "Vzz_axis": "at 36° to its shortest bond (to Mo)", "isotope": "79Br", "quadrupole_coupling_size_MHz": 150, "highest_NQR_line_MHz": 74.9}, "Br7": {"Vzz_1e21_V_per_m2": 25.0, "asymmetry": 0.03, "Vzz_axis": "towards a neighbouring Mo", "isotope": "79Br", "quadrupole_coupling_size_MHz": 186, "highest_NQR_line_MHz": 93.2}}}, "ground_state": {"method": "r²SCAN+rVV10", "program": "dft", "energy_above_hull_meV_per_atom": 199, "magnetic_order": "none"}, "notes_on_the_results": {"notes": ["By Löwdin's projections, Br1's p orbital along the axis of Vzz holds 1.70 electrons, and the two across it 1.93 each on average; Br4's p orbital along the axis of Vzz holds 1.69 electrons, and the two across it 1.93 each on average; Br7's p orbital along the axis of Vzz holds 1.68 electrons, and the two across it 1.92 each on average. These counts move charge from anions to cations, so they compare only between sites with like neighbours, and to about 0.03 electron. In our tests such counts followed large changes of a gradient, but not always those of about 10%.", "Where the asymmetry is near 1, Vzz's sign and axis say little.", "The remaining notes are on the crystal's structure and ground state.", "In our tests on crystals of molecules, so narrow a gap in r²SCAN+rVV10 was typically 25 to 40% narrower than HSE06's."]}, "run_times": {"this_property": ["r²SCAN+rVV10 single point with electric field gradients (80 atoms, 36 k-points): 1.9 min on 16 vCPUs (Intel Xeon).", "r²SCAN+rVV10 single point (80 atoms, 36 k-points): 2.3 min on 16 vCPUs (Intel Xeon).", "Together these used 67 vCPU-minutes."]}}